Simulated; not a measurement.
{"formula": "Sc5C", "space_group": "R-3m", "property": "magnetic moments under pressure", "method": {"name": "r²SCAN, from cells of slightly less and more volume with the shape and atoms relaxed, at 0 K", "program": "dft", "known_error": "In our tests of r²SCAN on three strongly magnetic metals, the net moment's fall with pressure was within 12% of the measured one in two of them, but three times too small in YFe₂, and in 29 crystals whose d ln m/d ln V was 1 or more, another meta-GGA found no magnetic order in half, and typically differed by a factor of two in the rest."}, "notes": ["The remaining notes are on the crystal's structure and ground state.", "r²SCAN can give a metal moments that are too large, or that the real one lacks, and can choose the wrong order."], "caution": "The crystal's structure or ground state is in some doubt; see the notes after the results.", "values": {"log_moment_slope_with_log_volume": 0.65, "hydrostatic_bulk_modulus_GPa": 67.4}, "structure": {"cell": {"a": 3.326, "c": 40.743}, "sites": [["Sc", "3a", 0, 0, 0], ["Sc", "6c", 0, 0, 0.1967], ["Sc", "6c", 0, 0, 0.3985], ["C", "3b", 0, 0, 0.5]], "relaxed_in": "r²SCAN", "starting_structure": "a calculated one, made by putting other elements into a structure from the Materials Project or the Crystallography Open Database and relaxing it with the learned potential PET-OMat"}, "ground_state": {"method": "r²SCAN", "program": "dft", "energy_above_hull_meV_per_atom": 38, "magnetic_order": "ferromagnetic", "kind_of_order_is_decided_in_this_method": false}, "notes_on_the_results": {"notes": ["With 2% less and more volume (steps of 0.02 in ln V), and the shape and atoms relaxed, in the same magnetic order, the pressure changes by +1.40 and −1.30 GPa, which is a bulk modulus of 67.4 GPa. Each 1% of volume changes a by 0.30% and c by 0.39%.", "The integral of the spin density's size, which is 0.52 μB per atom, changes by −1.24% when squeezed and by +1.36% when stretched, so d ln m/d ln V is 0.65. The net moment changes by +0.015 and −0.015 μB per formula unit.", "The remaining notes are on the crystal's structure and ground state.", "The magnetic order is undecided, since the lowest states are too close to rank with confidence."]}, "run_times": {"this_property": ["r²SCAN relaxation in a fixed cell, 5 runs (6 atoms, 675 k-points, spin-polarised): from 11 s (1 step) to 24 s (3 steps) on 16 vCPUs (AMD EPYC), summing to 89 s."]}}